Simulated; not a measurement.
{"formula": "TiV5Fe6", "space_group": "Cmmm", "property": "relaxed structure and formation energy", "method": {"name": "r²SCAN", "program": "dft", "known_error": "On magnetic metals in our tests, it missed measured formation enthalpies by 0.08 eV per atom and volumes by 2% on average. Its competing phases and elements may have used any of our builds. Put on one zero, their energies agreed within 0.13 meV per atom in nine of ten, but about one magnetic run in fifty ended in another state."}, "notes": ["A learned potential took the relaxation's first steps, and DFT finished it. No distortion of lower symmetry was looked for, except any that an order of spins or orbitals brings, so the crystal may be unstable against one.", "The hull is built from a list of measured and predicted phases of these elements, in the same method. Most of those were relaxed by a learned potential and then loosely by DFT, which in a few left the potential's cell as it was.", "In our tests the cohesive energies of 22 transition metals missed by 0.4 eV per atom on average, and a compound carries its elements' errors in proportion.", "The states at the Fermi level are averaged over about 0.1 eV.", "A label such as V1 counts that element's sites, in the structure's order.", "The formation energy is relative to ω-Ti (lower in r²SCAN than its usual form), bcc V and ferromagnetic bcc Fe.", "Our list of phases has no other structure of this formula, so none was compared.", "r²SCAN puts the magnetic metals Cr, Fe and Co too low in energy beside many of their compounds, so one that has been made can seem unstable, most of all where that element is among its competing phases. In our tests, the formation energies of CoSb, Co₂P, Zr₂Co, HfCo₂, FeGe, FeSi and Cr₃Si lay about 0.1 to 0.2 eV per atom above measured ones, but those of Pt's alloys with Cr or Fe (CrPt₃, FePt, FePt₃ and Fe₃Pt) lay about as far below.", "r²SCAN can give a metal moments that are too large, or that the real one lacks, and can choose the wrong order."], "structure": {"cell": {"a": 4.169, "b": 12.517, "c": 5.899}, "sites": [["Ti", "2a", 0, 0, 0], ["V", "2d", 0, 0, 0.5], ["V", "4i", 0, 0.3329, 0], ["V", "4j", 0, 0.3333, 0.5], ["Fe", "4l", 0, 0.5, 0.2556], ["Fe", "8n", 0, 0.1689, 0.2528]], "relaxed_in": "r²SCAN", "before_relaxation": {"source": "a calculated one from the Alexandria database", "space_group": "Cmmm", "cell": {"a": 4.089, "b": 12.264, "c": 5.783}, "sites": [["Ti", "2a", 0, 0, 0], ["V", "2d", 0, 0, 0.5], ["V", "4i", 0, 0.3319, 0], ["V", "4j", 0, 0.3333, 0.5], ["Fe", "4l", 0, 0.5, 0.2551], ["Fe", "8n", 0, 0.1687, 0.2534]]}}, "values": {"formation_energy_eV_per_atom": -0.085, "energy_above_hull_meV_per_atom": 48, "cohesive_energy_eV_per_atom": 4.75, "band_gap_eV": 0.0, "states_at_fermi_level_per_eV_per_atom": 0.69, "unenhanced_sommerfeld_coefficient_mJ_per_K2_per_mol_of_atoms": 1.63, "density_g_per_cm3": 6.88, "volume_Å3_per_atom": 12.83, "magnetic_order": "ferrimagnetic", "kind_of_order_is_decided_in_this_method": true, "net_moment_μB_per_formula_unit": 4.37, "dimensions_of_bonding": 3, "is_polar": false, "nearest_neighbours_Å": {"V–Fe": 2.52, "Ti–Fe": 2.57}, "neighbours": {"Ti": "8 Fe (4 at 2.57 and 4 at 2.59 Å) and 6 V at 2.95 Å", "V1": "8 Fe (4 at 2.53 and 4 at 2.57 Å), 4 V at 2.95 Å and 2 Ti at 2.95 Å", "V2": "8 Fe (2 at 2.54, 4 at 2.56 and 2 at 2.58 Å), 4 V (2 at 2.94 and 2 at 2.95 Å) and 2 Ti at 2.95 Å", "V3": "8 Fe (2 at 2.52 and 6 at 2.54 Å) and 6 V at 2.95 Å", "Fe1": "6 V (2 at 2.53, 2 at 2.54 and 2 at 2.58 Å), 2 Ti at 2.57 Å and 6 Fe (1 at 2.88, 4 at 2.97 and 1 at 3.02 Å)", "Fe2": "7 V at 2.52 to 2.57 Å, 1 Ti at 2.59 Å and 6 Fe at 2.91 to 2.98 Å"}, "lowest_mixture_of_other_formulas": [{"formula": "V3Fe", "space_group": "P4/mmm", "share_of_atoms": 0.4, "formation_energy_eV_per_atom": -0.085, "structure_is_by_analogy": true}, {"formula": "VFe2", "space_group": "I4/mmm", "share_of_atoms": 0.35, "formation_energy_eV_per_atom": -0.127, "structure_is_by_analogy": true}, {"formula": "TiFe2", "space_group": "Fd-3m", "share_of_atoms": 0.25, "formation_energy_eV_per_atom": -0.218, "structure_is_by_analogy": true}], "energy_above_that_mixture_meV_per_atom": 48}, "notes_on_the_results": {"notes": ["The TiFe₂ in the mixture lies 7 meV per atom below a measured form, which is in space group P6_3/mmc (COD 1539904)."]}, "run_times": {"relaxation_and_ground_state": ["The learned potential PET-OMat, first guess at the structure, which DFT may not use (12 atoms): 7 s on 4 vCPUs (AMD EPYC).", "r²SCAN single point (12 atoms, 72 k-points, spin-polarised): 55 s on 4 vCPUs (AMD EPYC).", "r²SCAN single point (12 atoms, 270 k-points, spin-polarised, light settings): 38 s on 16 vCPUs (AMD EPYC).", "r²SCAN relaxation, 3 runs (12 atoms, spin-polarised): from 25 s (560 k-points, 4 steps) to 31 s (270 k-points, 6 steps) on 16 vCPUs, summing to 84 s.", "r²SCAN single point (12 atoms, 320 k-points, light settings): 15 s on 4 vCPUs (AMD EPYC).", "r²SCAN single point, 83 runs (spin-polarised): from 10 s to 74 s (both of those: 12 atoms, 270 k-points, light settings) on 16 vCPUs, summing to 29 min.", "r²SCAN single point with band energies (12 atoms, 560 k-points, bands at 244 k-points, spin-polarised): 32 s on 16 vCPUs (AMD EPYC).", "Together these used 8.6 vCPU-hours."]}}